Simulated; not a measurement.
{"formula": "Fe2AlB2", "space_group": "Cmmm", "property": "lattice thermal conductivity", "of": {"temperature_K": 600}, "method": {"name": "the phonons' Boltzmann equation with three-phonon, four-phonon and isotope scattering but none by electrons or spins, and wave-like tunnelling between branches, on forces from r²SCAN", "program": "The DFT code, phono3py 4.13 and FourPhonon 1.3, with our own scripts for the force constants", "known_error": "In our test on six metals, against the lattice's part in published calculations that have the electrons' scattering, three came within 15% and three were about 2 to 4 times too high, and four carbides and nitrides that we checked for their high values were 4 to 9 times too high."}, "notes": ["The crystal is taken as perfectly ordered, and any mixing of its elements on one kind of site, as in a solid solution, would usually lower the conductivity, and greatly if their masses differ widely.", "The conductivity is a mean over directions, for the perfect lattice as it is at 0 K, whether or not that survives to this temperature.", "The force constants were fitted to the forces in 138 randomly displaced supercells, without the long-range forces of Born charges, which need a gap.", "The forces are those of its ferromagnetic order at 0 K. Heat that the spins carry is left out, and so is their scattering of phonons.", "In r²SCAN the crystal has no gap, or one of under 0.1 eV. Heat that electrons carry, which is most of a good metal's, is left out, and so is their scattering of phonons. In our test, InAs, InSb and black phosphorus, whose calculated gaps are under 0.1 eV, came within 13% of their measured conductivities. Cu, TiC and θ-TaN came within 15% of the lattice's part in published calculations that have that scattering, but W was 4 times as high. Al was about 2 to 3.5 times as high as published even without it.", "The strongest bonds set the cubic forces' share, which says little of a loosely held atom.", "The carriers' medians are weighted by the heat that each mode carries, and that of the free path needn't be the product of the other two. These medians follow whichever modes still carry the heat, so more scattering can raise them.", "Branches are counted from the lowest at each wavevector.", "The phonons' mesh has 2,550 wavevectors, and a listed mode's share of the heat is that of all its equivalent wavevectors together. The modes nearest Γ also stand for the longer waves that the mesh misses, so their shares, and those of the lowest frequencies, depend on the mesh.", "Tunnelling between branches is in the conductivity, and is left out of the shares of the heat and of the medians. Tunnelling isn't calculated again for any figure in grains, with one isotope or without four-phonon scattering.", "The grains' walls are taken to scatter every phonon.", "The heat capacity and the diffusivity too are the vibrations' alone.", "The supercells' electrons are smeared by 0.2 eV, which weakens any anomaly that comes from the Fermi surface.", "Wavevectors q are in the reciprocal axes of the conventional cell.", "The remaining notes are on the crystal's structure and ground state.", "r²SCAN can give a metal moments that are too large, or that the real one lacks, and can choose the wrong order."], "values": {"conductivity_W_per_m_K": 19, "conductivity_by_axis_W_per_m_K": {"a": 24, "b": 13, "c": 21}, "isotopically_pure_conductivity_W_per_m_K": 19, "conductivity_in_100_nm_grains_W_per_m_K": 14, "lattice_thermal_diffusivity_mm2_per_s": 4.6, "isochoric_heat_capacity_MJ_per_m3_K": 4.15, "heat_carriers": {"median_free_path_nm": 26, "median_speed_km_per_s": 4.2, "median_lifetime_ps": 6.2, "percent_of_heat_capacity_that_carries_half_the_heat": 2.4}, "frequency_below_which_heat_is_carried_cm-1": {"50%": 161, "90%": 264}, "percent_of_heat_by_frequency_cm-1": {"0 to 50": 5, "50 to 100": 19, "100 to 150": 20, "150 to 200": 26, "200 to 250": 18, "250 to 300": 7, "300 to 350": 2, "over 350": 3}, "percent_of_heat_by_branch": {"1": 22, "2": 27, "3": 33, "4": 5, "5": 4, "6": 2, "7 to 15": 7}, "modes_that_carry_the_most_heat": [{"branch": 3, "at": "q = (0, 1/5, 0)", "equivalent_wavevectors": 2, "frequency_cm-1": 51, "speed_km_per_s": 8.3, "lifetime_ps": 75, "percent_of_heat": 3.1}, {"branch": 3, "at": "q = (1/15, 0, 0)", "equivalent_wavevectors": 2, "frequency_cm-1": 66, "speed_km_per_s": 8.3, "lifetime_ps": 31, "percent_of_heat": 1.8}, {"branch": 1, "at": "q = (1/15, 1/5, 0)", "equivalent_wavevectors": 4, "frequency_cm-1": 49, "speed_km_per_s": 5.0, "lifetime_ps": 38, "percent_of_heat": 1.2}, {"branch": 3, "at": "q = (0, 0, 1/17)", "equivalent_wavevectors": 2, "frequency_cm-1": 55, "speed_km_per_s": 8.0, "lifetime_ps": 20, "percent_of_heat": 0.9}, {"branch": 3, "at": "q = (1/15, 1/5, 0)", "equivalent_wavevectors": 4, "frequency_cm-1": 82, "speed_km_per_s": 8.0, "lifetime_ps": 11, "percent_of_heat": 0.9}, {"branch": 3, "at": "q = (1/15, 1/5, 1/17)", "equivalent_wavevectors": 8, "frequency_cm-1": 100, "speed_km_per_s": 7.8, "lifetime_ps": 6.6, "percent_of_heat": 0.9}, {"branch": 3, "at": "q = (0, 1/5, 1/17)", "equivalent_wavevectors": 4, "frequency_cm-1": 74, "speed_km_per_s": 7.8, "lifetime_ps": 12, "percent_of_heat": 0.9}, {"branch": 3, "at": "q = (2/15, 1/5, 1/17)", "equivalent_wavevectors": 8, "frequency_cm-1": 144, "speed_km_per_s": 6.9, "lifetime_ps": 9.9, "percent_of_heat": 0.9}], "heat_capacity_weighted_anharmonic_linewidth_percent_of_frequency": 1.3, "cubic_forces_at_classical_thermal_displacements_percent_of_harmonic": 19, "four_phonon_percent_of_heat_carrying_phonons_scattering": 8, "tunnelling_percent_of_conductivity": 1}, "structure": {"cell": {"a": 2.89, "b": 10.94, "c": 2.864}, "sites": [["Fe", "4i", 0, 0.1472, 0], ["Al", "2c", 0.5, 0, 0.5], ["B", "4j", 0, 0.2943, 0.5]], "relaxed_in": "r²SCAN", "starting_structure": "a measured one from the Crystallography Open Database"}, "ground_state": {"method": "r²SCAN", "program": "dft", "energy_above_hull_meV_per_atom": 0, "magnetic_order": "ferromagnetic"}, "notes_on_the_results": {"notes": ["The conductivity would be 11% higher without four-phonon scattering, and 3% lower in the relaxation-time approximation.", "Our own correction for the longest sound waves, which phono3py's mesh samples poorly, gives 6% of the conductivity.", "A separate calculation of its harmonic spectrum, by frozen waves, found no imaginary mode at its own wavevectors."]}, "run_times": {"this_property": ["Drawing of randomly displaced supercells: 1 s on 4 vCPUs (Intel Xeon).", "r²SCAN single point, 142 runs (spin-polarised): from 19 s (20 atoms, 80 k-points) to 3.5 min (30 atoms, 180 k-points) on 16 vCPUs, summing to 2.2 h.", "phono3py and FourPhonon, phonon Boltzmann transport with three-phonon scattering and randomly sampled four-phonon processes, after a fit of force constants to given forces (5 atoms, 2,550 three-phonon q-points): 4.4 min on 16 vCPUs (AMD EPYC).", "Together these used 37 vCPU-hours."]}}